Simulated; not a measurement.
{"formula": "Ta3VMo4", "space_group": "P4/mmm", "property": "electric field gradients and quadrupole couplings", "method": {"name": "r²SCAN", "program": "dft", "known_error": "In our tests on 74 crystals, 83 quadrupole couplings of various elements lay typically 10% from the measured ones, and within 25% four times in five, though small ones can be far off."}, "notes": ["The gradients are for atoms at rest. Vzz is the tensor's principal value of largest size. A coupling is the size of eQVzz/h, for the isotope's tabulated quadrupole moment Q (Stone, IAEA, INDC(NDS)-0833, 2021). A site's number counts its element's sites in the structure's order.", "Spin–orbit coupling is left out, which can move the gradients at and beside Ta. In our tests it moved some heavy elements' by next to nothing, and Bi's in Bi₂Se₃ by over half."], "caution": "Some of these results are doubtful; see the notes after them.", "values": {"sites": {"Ta1": {"Vzz_1e21_V_per_m2": 0.8, "asymmetry": 0.0, "isotope": "181Ta", "quadrupole_coupling_size_MHz": 61.5, "highest_NQR_line_MHz": 13.2}, "Ta2": {"Vzz_1e21_V_per_m2": 0.71, "asymmetry": 0.0, "isotope": "181Ta", "quadrupole_coupling_size_MHz": 54.1, "highest_NQR_line_MHz": 11.6}, "V": {"Vzz_1e21_V_per_m2": -0.7, "asymmetry": 0.0, "Vzz_axis": "along c", "isotope": "51V", "quadrupole_coupling_size_MHz": 0.885, "highest_NQR_line_MHz": 0.19}, "Mo1": {"Vzz_1e21_V_per_m2": 1.21, "asymmetry": 0.0, "isotope": "95Mo", "quadrupole_coupling_size_MHz": 0.646, "highest_NQR_line_MHz": 0.194}, "Mo2": {"Vzz_1e21_V_per_m2": -0.65, "asymmetry": 0.0, "isotope": "95Mo", "quadrupole_coupling_size_MHz": 0.345, "highest_NQR_line_MHz": 0.104}}}, "structure": {"cell": {"a": 3.182, "c": 12.708}, "sites": [["Ta", "1a", 0, 0, 0], ["Ta", "2g", 0, 0, 0.2543], ["V", "1b", 0, 0, 0.5], ["Mo", "2h", 0.5, 0.5, 0.1277], ["Mo", "2h", 0.5, 0.5, 0.3825]], "relaxed_in": "r²SCAN", "starting_structure": "a calculated one from the Alexandria database"}, "ground_state": {"method": "r²SCAN", "program": "dft", "energy_above_hull_meV_per_atom": 34, "magnetic_order": "none"}, "notes_on_the_results": {"notes": ["At V, a coarser mesh of k-points changes the gradient by 7%.", "By Löwdin's projections, V's d orbitals hold 3.87 electrons, and dxy + dx²−y² − (dxz + dyz)/2 − dz² is −0.03, with z along the axis of Vzz. These counts move charge from anions to cations, so they compare only between sites with like neighbours, and to about 0.03 electron. A positive imbalance makes Vzz more positive, but uneven p orbitals, which aren't counted, often outweigh it.", "At Ta1, Ta2, Mo1 and Mo2, a coarser mesh of k-points may change the gradient by up to a quarter, or by 0.04 × 10²¹ V/m² where it is small."]}, "run_times": {"this_property": ["r²SCAN single point with electric field gradients (8 atoms, 3,240 k-points): 17 s on 16 vCPUs (AMD EPYC).", "r²SCAN single point with electric field gradients (8 atoms, 1,452 k-points): 27 s on 4 vCPUs (AMD EPYC).", "r²SCAN single point (8 atoms, 676 k-points): 19 s on 4 vCPUs (AMD EPYC).", "Together these used 7.6 vCPU-minutes."]}}